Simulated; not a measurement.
{"formula": "Al2(HPO3)3·4H2O", "space_group": "P2_1", "property": "spin–orbit splittings at the band edges", "method": {"name": "r²SCAN with spin–orbit coupling", "program": "dft", "known_error": "In our tests on 11 semiconductors with no atom heavier than tellurium, r²SCAN's split-off energies were typically 5% under the measured ones (in Carrier and Wei, arXiv:cond-mat/0403409), while its gaps are usually too narrow, and its spin splittings have had only one test against measurement (Sakano et al., arXiv:1205.3005)."}, "notes": ["The bands, and so the gap, were made self-consistent with spin–orbit coupling, with no atom moved.", "Coordinates of k are in the reciprocal axes of the conventional cell.", "The remaining notes are on the crystal's structure and ground state.", "The gap in r²SCAN is typically 20 to 30% too narrow, by our tests."], "structure": {"cell": {"a": 7.564, "b": 9.917, "c": 8.1, "beta": 111.15}, "sites": [["Al", "2a", 0.0635, 0, 0.0234], ["Al", "2a", 0.4116, 0.7737, 0.6246], ["H", "2a", 0.0459, 0.738, 0.457], ["H", "2a", 0.1058, 0.1594, 0.3674], ["H", "2a", 0.1285, 0.8251, 0.336], ["H", "2a", 0.1614, 0.5932, 0.2923], ["H", "2a", 0.241, 0.4538, 0.244], ["H", "2a", 0.2616, 0.2424, 0.5069], ["H", "2a", 0.2699, 0.9478, 0.7706], ["H", "2a", 0.2697, 0.0297, 0.6026], ["H", "2a", 0.3509, 0.6792, 0.0768], ["H", "2a", 0.3793, 0.3065, 0.9154], ["H", "2a", 0.461, 0.4535, 0.7829], ["P", "2a", 0.2184, 0.7215, 0.9142], ["P", "2a", 0.2526, 0.2747, 0.9994], ["P", "2a", 0.4554, 0.9737, 0.3429], ["O", "2a", 0.0408, 0.6375, 0.8779], ["O", "2a", 0.084, 0.3686, 0.923], ["O", "2a", 0.1368, 0.5188, 0.2088], ["O", "2a", 0.1538, 0.1837, 0.493], ["O", "2a", 0.1592, 0.7539, 0.4258], ["O", "2a", 0.1845, 0.8721, 0.9267], ["O", "2a", 0.2039, 0.1276, 0.9547], ["O", "2a", 0.2409, 0.9744, 0.2504], ["O", "2a", 0.3049, 0.6975, 0.7741], ["O", "2a", 0.3244, 0.9509, 0.6773], ["O", "2a", 0.3531, 0.3025, 0.1973], ["O", "2a", 0.4683, 0.6044, 0.5603], ["O", "2a", 0.4885, 0.353, 0.5311]], "relaxed_in": "r²SCAN", "starting_structure": "a calculated one from the Materials Project"}, "values": {"r²SCAN_gap_without_the_coupling_eV": 6.65, "r²SCAN_gap_with_the_coupling_eV": 6.65, "valence_top_at": "near k = (0.46, 0, −0.46)", "conduction_bottom_at": "near k = (0.04, 0, 0.29)", "valence_spin_splitting_meV": 0, "valence_spin_splitting_coefficient_α_eV_Å": "under 0.05", "conduction_spin_splitting_meV": 0}, "ground_state": {"method": "r²SCAN", "program": "dft", "energy_above_hull_meV_per_atom": 2, "magnetic_order": "none"}, "notes_on_the_results": {"notes": ["Without the coupling, neither edge is a threefold level that lies clear of the other bands, so no split-off energy is given.", "Spins at the valence edge: the band's two branches lie within 1 meV of each other. Near the zone-boundary point k = (0.5, 0, −0.5) they have no splitting that is linear in k, or one with a coefficient under 0.05 eV Å. The fit gives about 0.006, which is too small to be resolved here.", "Spins at the conduction edge: the band's two branches lie within 1 meV of each other. The edge lies 0.164 Å⁻¹ from the zone-boundary point k = (0, 0, 0.5), where time reversal makes them meet, and 6.5 meV lower than the band there. That is more than the splitting, so the edge has been moved by something else, and no linear coefficient describes it."]}, "run_times": {"this_property": ["r²SCAN+SOC single point with band energies (58 atoms, 20 k-points, with a search for the band edges over many further k-points): 3.2 min on 16 vCPUs (AMD EPYC)."]}}